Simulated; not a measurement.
{"film": "amorphous In–Ga–Zn oxide (In:Ga:Zn = 1:3:6)", "defect": "one added H", "method": "Plane-wave PAW DFT in our DFT code, at the one k-point (¼, ¼, ¼) and at the film's own fixed lattice. r²SCAN found the structures, with the middle of a smooth cutoff at 330 eV in the searches and then at 540 eV. HSE06, DD-PBE0 and HISS are single points at those structures, at 510 eV. DD-PBE0 has 1/ε∞ = 0.288 of exact exchange, by the film's calculated ε∞, and HISS is a double range-separated hybrid. An even number of electrons was relaxed without spin, and then tested for a lower magnetic state in r²SCAN, but in the hybrids only at saddles with a narrow gap. \"HSE06, relaxed\" is no single point, but has each structure converged again in HSE06. At each charge DFT relaxed starting structures about the site, and for a full shell that stayed there a learned potential proposed more. The lowest form at the site was taken, which needn't be the lowest in the cell. Where hops were searched, it then settled, step by step, into any lower minimum that it reaches with its electrons kept, either over less than 0.2 eV or, if that minimum is no hop away, by a way no higher than its lowest hop. Values are for the settled form unless they say otherwise. H was searched throughout one sphere, of radius 3.5 Å about an O, so its forms lie at different places. At +1 it's a hydroxyl. At −1 it was searched as H⁻ on metal, and separately as a hydroxyl beside two electrons that metals trap within 4.2 Å of the H, and a level takes the lower of those in each method unless it says otherwise. That second search mostly began by drawing two metals together as the O between them made way. It had no learned potential, hops or settling, so how fast its form arises is unknown, and charge 0 wasn't started from it. A formation energy has the Fermi level at the conduction edge, counts O from ½O₂ and H from ½H₂ at rest, and has Kumagai and Oba's correction for a charge's images. A level (q/q′) is the Fermi level at which those charges tie. Levels are counted from the same method's conduction edge in the perfect cell, with its atoms at rest, so a negative one is in the gap and a positive one in the band. A hop moves an O or H by over 1.5 Å to another site, or changes what an H is bonded to. It keeps any trapped electrons at every minimum and saddle on its way, and in r²SCAN has a barrier back of at least 0.15 eV. Its barrier is r²SCAN's highest saddle over the start, with no zero-point energy or correction for images. Where it has several, those within 0.1 eV of that one were tested too, and some lower ones, as where its prefactor is large. Its rate adds the waiting time over any of them that lengthens the wait by a quarter or more in some method. An untested one may still be the slowest. A rate is along that one way, and counts no time in any minimum but the start. A hop's end may fall further. A single hop may be undone, so these aren't the activation energies of diffusion. Rates are from harmonic transition-state theory with quantum modes and no thermal expansion, times Skodje and Truhlar's tunnelling factor for a parabolic barrier. A prefactor is one saddle's rate divided by exp(−barrier/kT), so it includes the zero-point energy, which the barrier leaves out. Every method's rate has r²SCAN's prefactor, in which any other mode within 15 cm⁻¹ of zero counts as 15. A site that has no such form, as one that traps nothing, has no value. A hop is a site's lowest of its sort in r²SCAN, even where the defect would sooner ionise. A site has no value where none of that sort was converged, and may have none where its search suggests a lower one, so those that have one needn't be typical. Nor has it one in a method in which the hop is shallow, with a filled level at its start or a counted saddle over the conduction edge or within 0.3 eV of it. Two sites of a cell that give the same values, as where they lead to one form, count once. Each quantity is over the sites that have it in all the methods shown, and a method that lacks over a fifth of its sites isn't shown. Sites are grouped by the metals about the vacant site, the hydroxyl's O or the hydride, and for a level about the O that was taken out.", "film's_making": "The film is modelled by 8 cubic, periodic and stoichiometric cells of 154 atoms, with no surface and no hydrogen of their own. A learned potential cooled each from a melt, at 10 K/ps from 1,900 to 700 K, at no pressure. r²SCAN relaxed the cells to zero pressure, though a cube keeps a shear stress of about 1 GPa, and aged them: it put a vacancy (neutral, and +2) or a proton at each O, or a hydride beside each metal atom, relaxed, undid that and relaxed again, and kept any form that was over 0.04 eV lower with no O–O or metal–metal bond. A wider search can still find lower ones. A sputtered or ALD film isn't made so, and its structure may differ.", "known_errors": {"levels": "At 34 sites r²SCAN's search was repeated with twice the effort and another seed. Of their 60 forms, 49 kept their energy within 0.05 eV. Seven came out lower, by up to 0.4 eV (about 30% of r²SCAN's gap), and four higher, by up to 0.75. Forms in five compositions were relaxed again in cells eight times as large, in r²SCAN at the lower cutoff and with no new search. Some bare vacancies then gave their electrons to the band, and fell by 0.4 to 1.5 eV (30% of r²SCAN's gap or more), so the small cell can hold forms that a film wouldn't. They were all three neutral ones whose filled level lay within 0.3 eV of the conduction edge, three of 13 from there to 0.7, and seven of nine at +1 within 0.6, but none of 13 deeper forms. With electrons kept at the defect, 39 levels moved by 0.05 eV (root mean square; 4% of that gap), and 81 formation energies by 0.06, but 20 others, in which more than five atoms move over 0.5 Å, by 0.18 (15%). At the same structures, 16 r²SCAN levels differed in VASP by 0.04 eV, and 40 formation energies by 0.07 (root mean squares; 3 and 5% of the gap). From each method's conduction edge, 29 levels lay on average 0.57 eV higher in r²SCAN than in the RPA with G₀W₀'s edge, and 0.40 higher in HSE06 (19 and 14% of G₀W₀'s gap). DD-PBE0's and HISS's differed from the RPA's by 2 and 5% of it (root mean squares), though their gaps are 17% wider. Those tests were made before the hydroxyl was searched at −1. With about twice the starts its energy stayed within 0.05 eV at 17 of 24 sites, fell at six, by up to 0.3 eV (about 25% of r²SCAN's gap), and rose at one, by 0.4. A site then also starts from the whole cell's other minima, which lowered about one in eight, by a median of 0.3 eV and up to 1.2. Others may be missed by as much. In cells eight times as large, 20 forms with two electrons trapped beside one H were relaxed again too. Five of the nine whose filled level lay over r²SCAN's conduction edge or within 0.3 eV of it gave them to the band, but none of 11 deeper ones. With their electrons kept, their levels moved by 0.05 eV (root mean square; 3% of r²SCAN's gap). With the hydroxyl, 13 r²SCAN levels differed in VASP by 0.02 eV (2% of the gap), and 11 lay on average 0.57 eV over the RPA's, HSE06's 0.36 over, DD-PBE0's 0.04 under and HISS's 0.06 over (19, 12, 1 and 2% of G₀W₀'s gap). The correction for images puts its whole charge at the H, which by a model of two point charges lowers its level by about 0.02 eV.", "hops": "At 34 sites r²SCAN's search was repeated with twice the effort and another seed. Of their 50 lowest barriers, 37 stayed within 0.05 eV. The rest moved by a median of 24%, and three several-fold, mostly as the defect began in another form. At the full cutoff and with opposite finite differences, 12 hops' r²SCAN prefactors moved by 0.08 of a decade (root mean square; 20%), but the harmonic approximation itself wasn't tested. Converged again in cells eight times as large, in r²SCAN at the lower cutoff, 61 barriers moved by 0.10 eV (root mean square; 12% of their mean), and most where the defect rearranges the film widely. Nine more had saddles whose filled level lay over r²SCAN's conduction edge or within 0.3 eV of it, and at least four of those ionised. Even with their electrons kept at the defect, the nine fell by 25% on average (17% in HSE06 at those structures), and two by over 75%. At the same structures, 31 r²SCAN barriers differed in VASP by 0.05 eV (root mean square; 6%). Against the RPA at the same structures, 36 barriers of defects with H were on average 12% lower in r²SCAN, and 7 to 8% in HSE06 and DD-PBE0, while HISS's scattered by 12%. For 24 of bare vacancies, the root mean square difference was 5% in HSE06 and DD-PBE0, 10% in r²SCAN and 14% in HISS. "}, "lab_check": {"levels": "We found no measured thermodynamic level or formation energy of this defect in an amorphous film, so those and their trends with composition are unchecked. r²SCAN and HSE06 make H a shallow donor in crystalline ZnO, In₂O₃ and β-Ga₂O₃, as H or muonium is observed to be, while DD-PBE0 and HISS put its (+1/−1) level 0.3 eV under β-Ga₂O₃'s conduction edge. In dense amorphous InGaZnO₄ each method makes the lowest H⁺ stabler than the lowest H⁻ up to the conduction edge, in all eight cells, and in HSE06 no neutral atom was stable at any of 58 sites, as measured carriers and muons imply. A hydroxyl beside two trapped electrons, which was searched after that check, is stabler than the cell's lowest H⁺ at the edge in one of them in DD-PBE0 and HISS, and in none in r²SCAN or HSE06. With no bar set, H⁻'s filled level there (at the 50 or so sites where it stood out from the valence band) was on average 27% shallower in HSE06 than a measured state that grows with H but may be OH's, and 3 to 6% deeper in HISS and DD-PBE0. Five of hydrogen's harmonic wavenumbers in crystalline ZnO and In₂O₃ were 5.3% from measured ones in r²SCAN (root mean square, with the stretches' anharmonicity taken out), which just misses our bar of 5%. HSE06's gap of amorphous InGaZnO₄ is 21% under measured ones, and DD-PBE0's and HISS's are 8 to 9% over.", "hops": "We found no measurement of single hops in a film, or of H⁻'s, so only H⁺'s long-range diffusion was tested. For H⁺ in crystalline In₂O₃, HSE06's diffusivity at 450 °C was 6 times the measured one, within our bar of 30 times, but its activation energy was 44% (0.21 eV) too high, which misses our bar of 25%. In amorphous InGaZnO₄, HSE06's diffusivity (a geometric mean of eight cells) was off from four measured ones by a factor of 12 (from the logarithms' root mean square), within the bar of 30, being about 12 times too low at 100 °C and 19 times too high at 400. Its activation energy was 54% (0.44 eV) over the slope through those four, which misses the bar of 25%, and the other methods' were 46 to 68% over. The search was widened after the first comparison, in which HSE06 had a factor of 14 and 61%. The four are from one study, by way of a later paper's figure, of films rich in H whose ratio we took to be 1:1:1, and don't lie on one line: deuterium's slope up to 200 °C is 0.89 eV, and H's from 300 °C is 1.29. In crystalline ZnO, where we set no bar as measured slopes disagree, HSE06's diffusivity at 300 °C was about 85 times two measured ones, which traps may lower. Models of films' anneals and transistors' drift that were built on like calculations have missed their tests against measurements."}, "density_g/cm³": 5.44, "sites": "32 in 8 cells, each chosen at random, apart from its cell's others", "of_which_are_in_a_lower_form_of_their_cell,_to_which_the_defect_led,_and_needn't_be_typical": 2, "mean_gap_eV": {"r²SCAN": 1.44, "HSE06": 2.63, "DD-PBE0": 3.7, "HISS": 3.52, "HSE06, relaxed": 2.67}, "sites_that_trap_no_further_electrons_in_r²SCAN,_which_alone_searched_them": 0, "other_sites_by_their_stable_charge_at_the_conduction_edge,_before_any_hop": {"r²SCAN": {"+1": 32}, "HSE06": {"+1": 31, "−1": 1}, "DD-PBE0": {"−1": 16, "+1": 16}, "HISS": {"+1": 21, "−1": 11}, "HSE06, relaxed": {"+1": 30, "−1": 1}}, "sites_whose_lowest_way_out_found_in_r²SCAN_is_to_ionise,_by_charge": {"−1": 2}, "the level (+1/−1) from the conduction edge, in eV": {"sites": 31, "mean": {"r²SCAN": 0.62, "HSE06": 0.41, "DD-PBE0": -0.02, "HISS": 0.1, "HSE06, relaxed": 0.38}, "standard_deviation": {"r²SCAN": 0.19, "HSE06": 0.21, "DD-PBE0": 0.22, "HISS": 0.25, "HSE06, relaxed": 0.21}, "least": {"r²SCAN": 0.19, "HSE06": -0.08, "DD-PBE0": -0.53, "HISS": -0.43, "HSE06, relaxed": -0.14}, "most": {"r²SCAN": 0.92, "HSE06": 0.71, "DD-PBE0": 0.29, "HISS": 0.51, "HSE06, relaxed": 0.69}, "note": "At 7 of those 31 sites it rests on a form that is shallow in r²SCAN, with a filled level over the conduction edge or within 0.3 eV of it, and half or more of such forms ionised in a larger cell."}, "the level (+1/−1) from the conduction edge once each charge has made the most downhill of its lowest few hops, if any, in eV": {"sites": 31, "mean": {"r²SCAN": 0.63, "HSE06": 0.42, "DD-PBE0": -0.02, "HISS": 0.11, "HSE06, relaxed": 0.39}, "standard_deviation": {"r²SCAN": 0.2, "HSE06": 0.21, "DD-PBE0": 0.22, "HISS": 0.24, "HSE06, relaxed": 0.22}, "least": {"r²SCAN": 0.19, "HSE06": -0.08, "DD-PBE0": -0.53, "HISS": -0.43, "HSE06, relaxed": -0.14}, "most": {"r²SCAN": 0.99, "HSE06": 0.77, "DD-PBE0": 0.32, "HISS": 0.5, "HSE06, relaxed": 0.74}, "note": "At 7 of those 31 sites it rests on a form that is shallow in r²SCAN, with a filled level over the conduction edge or within 0.3 eV of it, and half or more of such forms ionised in a larger cell."}, "the formation energy at charge +1, in eV": {"sites": 30, "mean": {"r²SCAN": -0.68, "HSE06": -0.47, "DD-PBE0": -0.04, "HISS": -0.16, "HSE06, relaxed": -0.44}, "standard_deviation": {"r²SCAN": 0.2, "HSE06": 0.22, "DD-PBE0": 0.22, "HISS": 0.24, "HSE06, relaxed": 0.21}, "least": {"r²SCAN": -1.07, "HSE06": -0.87, "DD-PBE0": -0.42, "HSE06, relaxed": -0.83}, "most": {"r²SCAN": -0.23, "HSE06": -0.03, "DD-PBE0": 0.41, "HISS": 0.33, "HSE06, relaxed": -0.01}, "HSE06's_mean_by_the_metals": {"GaZn": "-0.48 at 6 sites", "GaZn2": "-0.27 at 3 sites", "InZn2": "-0.49 at 6 sites", "Zn3": "-0.53 at 9 sites"}}, "the formation energy at charge −1, in eV": {"sites": 32, "mean": {"r²SCAN": 0.57, "HSE06": 0.36, "DD-PBE0": -0.08, "HISS": 0.06, "HSE06, relaxed": 0.33}, "standard_deviation": {"r²SCAN": 0.39, "HSE06": 0.42, "DD-PBE0": 0.43, "HISS": 0.49, "HSE06, relaxed": 0.42}, "least": {"r²SCAN": -0.25, "HSE06": -0.58, "DD-PBE0": -1.03, "HISS": -0.96, "HSE06, relaxed": -0.61}, "most": {"r²SCAN": 1.2, "HSE06": 1.03, "DD-PBE0": 0.59, "HISS": 0.86, "HSE06, relaxed": 1.0}, "note": "At 8 of those 32 sites it rests on a form that is shallow in r²SCAN, with a filled level over the conduction edge or within 0.3 eV of it, and half or more of such forms ionised in a larger cell."}, "the trapped electrons' Kohn–Sham level, where it's the highest filled one, at charge −1, from the conduction edge, in eV": {"sites": 32, "mean": {"r²SCAN": -0.46, "HSE06": -1.12, "DD-PBE0": -2.05, "HISS": -1.63, "HSE06, relaxed": -1.17}, "standard_deviation": {"r²SCAN": 0.35, "HSE06": 0.47, "DD-PBE0": 0.51, "HISS": 0.58, "HSE06, relaxed": 0.39}, "least": {"r²SCAN": -1.02, "HSE06": -1.81, "DD-PBE0": -2.78, "HISS": -2.47, "HSE06, relaxed": -1.83}, "most": {"r²SCAN": 0.35, "HSE06": 0.02, "DD-PBE0": -0.76, "HISS": -0.15, "HSE06, relaxed": -0.33}, "note": "It leaves out any site whose level is buried in the valence band in one of these methods, and so may be too shallow. At 10 of those 32 sites it rests on a form that is shallow in r²SCAN, with a filled level over the conduction edge or within 0.3 eV of it, and half or more of such forms ionised in a larger cell."}, "the level (+1/−1) from the conduction edge with H⁻ alone at −1, in eV": {"sites": 31, "mean": {"r²SCAN": 0.79, "HSE06": 0.6, "DD-PBE0": 0.15, "HISS": 0.25, "HSE06, relaxed": 0.57}, "standard_deviation": {"r²SCAN": 0.18, "HSE06": 0.19, "DD-PBE0": 0.2, "HISS": 0.23, "HSE06, relaxed": 0.19}, "least": {"r²SCAN": 0.37, "HSE06": 0.11, "DD-PBE0": -0.36, "HISS": -0.33, "HSE06, relaxed": 0.08}, "most": {"r²SCAN": 1.13, "HSE06": 0.95, "DD-PBE0": 0.51, "HISS": 0.61, "HSE06, relaxed": 0.93}}, "the formation energy at charge −1 with H⁻ alone, in eV": {"sites": 32, "mean": {"r²SCAN": 0.91, "HSE06": 0.73, "DD-PBE0": 0.27, "HISS": 0.36, "HSE06, relaxed": 0.71}, "standard_deviation": {"r²SCAN": 0.32, "HSE06": 0.33, "DD-PBE0": 0.34, "HISS": 0.39, "HSE06, relaxed": 0.33}, "least": {"r²SCAN": 0.04, "HSE06": -0.18, "DD-PBE0": -0.67, "HISS": -0.63, "HSE06, relaxed": -0.22}, "most": {"r²SCAN": 1.35, "HSE06": 1.14, "DD-PBE0": 0.67, "HISS": 0.89, "HSE06, relaxed": 1.11}, "HSE06's_mean_by_the_metals": {"GaZn": "0.95 at 6 sites", "InZn": "0.56 at 4 sites", "Zn2": "0.71 at 14 sites"}}, "the energy at charge −1 of the hydroxyl beside trapped electrons, over H⁻'s, in eV": {"sites": 32, "mean": {"r²SCAN": -0.3, "HSE06": -0.33, "DD-PBE0": -0.29, "HISS": -0.18, "HSE06, relaxed": -0.34}, "standard_deviation": {"r²SCAN": 0.38, "HSE06": 0.42, "DD-PBE0": 0.43, "HISS": 0.48, "HSE06, relaxed": 0.42}, "least": {"r²SCAN": -1.44, "HSE06": -1.52, "DD-PBE0": -1.5, "HISS": -1.38, "HSE06, relaxed": -1.5}, "most": {"r²SCAN": 0.31, "HSE06": 0.36, "DD-PBE0": 0.44, "HISS": 0.67, "HSE06, relaxed": 0.34}, "note": "At 10 of those 32 sites it rests on a form that is shallow in r²SCAN, with a filled level over the conduction edge or within 0.3 eV of it, and half or more of such forms ionised in a larger cell."}, "the highest filled Kohn–Sham level with over 8% on H, where that is near or over the valence edge, at charge −1, from the conduction edge, in eV": {"sites": 25, "mean": {"HSE06": -2.16, "DD-PBE0": -3.2, "HISS": -2.97, "HSE06, relaxed": -2.18}, "standard_deviation": {"HSE06": 0.18, "DD-PBE0": 0.19, "HISS": 0.2, "HSE06, relaxed": 0.17}, "least": {"HSE06": -2.45, "DD-PBE0": -3.51, "HISS": -3.34, "HSE06, relaxed": -2.48}, "most": {"HSE06": -1.88, "DD-PBE0": -2.92, "HISS": -2.69, "HSE06, relaxed": -1.92}, "HSE06's_mean_by_the_metals": {"GaZn": "-2.09 at 4 sites", "InZn": "-2.25 at 4 sites", "Zn2": "-2.17 at 13 sites"}, "note": "It leaves out any site whose level is buried in the valence band in one of these methods, and so may be too shallow."}, "the barrier of the lowest hop found at charge +1 (the proton moves to another O), in eV": {"sites": 29, "mean": {"r²SCAN": 0.68, "HSE06": 0.72, "DD-PBE0": 0.74, "HISS": 0.8, "HSE06, relaxed": 0.72}, "standard_deviation": {"r²SCAN": 0.19, "HSE06": 0.2, "DD-PBE0": 0.19, "HISS": 0.22, "HSE06, relaxed": 0.2}, "least": {"r²SCAN": 0.42, "HSE06": 0.43, "DD-PBE0": 0.47, "HISS": 0.53, "HSE06, relaxed": 0.44}, "most": {"r²SCAN": 1.11, "HSE06": 1.11, "DD-PBE0": 1.15, "HISS": 1.37, "HSE06, relaxed": 1.12}, "HSE06's_mean_by_the_metals": {"GaZn": "0.85 at 6 sites", "GaZn2": "0.63 at 3 sites", "InZn2": "0.70 at 6 sites", "Zn3": "0.75 at 8 sites"}}, "log10 of the rate per second of the lowest hop found at charge +1 (the proton moves to another O), at 100 °C": {"sites": 28, "mean": {"r²SCAN": 5.0, "HSE06": 4.5, "DD-PBE0": 4.3, "HISS": 3.4, "HSE06, relaxed": 4.5}, "standard_deviation": {"r²SCAN": 2.9, "HSE06": 2.9, "DD-PBE0": 2.8, "HISS": 3.0, "HSE06, relaxed": 2.9}}, "log10 of the rate per second of the lowest hop found at charge +1 (the proton moves to another O), at 250 °C": {"sites": 28, "mean": {"r²SCAN": 7.3, "HSE06": 7.0, "DD-PBE0": 6.8, "HISS": 6.2, "HSE06, relaxed": 7.0}, "standard_deviation": {"r²SCAN": 2.1, "HSE06": 2.1, "DD-PBE0": 2.1, "HISS": 2.2, "HSE06, relaxed": 2.1}}, "log10 of the rate per second of the lowest hop found at charge +1 (the proton moves to another O), at 400 °C": {"sites": 28, "mean": {"r²SCAN": 8.6, "HSE06": 8.3, "DD-PBE0": 8.2, "HISS": 7.7, "HSE06, relaxed": 8.3}, "standard_deviation": {"r²SCAN": 1.7, "HSE06": 1.7, "DD-PBE0": 1.7, "HISS": 1.8, "HSE06, relaxed": 1.7}}, "the barrier of the lowest hop found at charge −1 (from H on metal to a hydroxyl), in eV": {"sites": 16, "mean": {"HSE06": 1.25, "DD-PBE0": 1.31, "HISS": 1.47, "HSE06, relaxed": 1.25}, "standard_deviation": {"HSE06": 0.33, "DD-PBE0": 0.33, "HISS": 0.35, "HSE06, relaxed": 0.33}, "least": {"HSE06": 0.85, "DD-PBE0": 0.92, "HISS": 1.1, "HSE06, relaxed": 0.85}, "most": {"HSE06": 2.19, "DD-PBE0": 2.25, "HISS": 2.42, "HSE06, relaxed": 2.19}, "note": "In r²SCAN the hop is shallow at 8 of them, where a larger cell would probably lower its barrier."}, "log10 of the rate per second of the lowest hop found at charge −1 (from H on metal to a hydroxyl), at 100 °C": {"sites": 15, "mean": {"HSE06": -2.2, "DD-PBE0": -3.0, "HISS": -5.2, "HSE06, relaxed": -2.2}, "standard_deviation": {"HSE06": 4.4, "DD-PBE0": 4.4, "HISS": 4.6, "HSE06, relaxed": 4.4}}, "log10 of the rate per second of the lowest hop found at charge −1 (from H on metal to a hydroxyl), at 250 °C": {"sites": 15, "mean": {"HSE06": 2.1, "DD-PBE0": 1.6, "HISS": 0.0, "HSE06, relaxed": 2.1}, "standard_deviation": {"HSE06": 3.0, "DD-PBE0": 3.0, "HISS": 3.2, "HSE06, relaxed": 3.0}}, "log10 of the rate per second of the lowest hop found at charge −1 (from H on metal to a hydroxyl), at 400 °C": {"sites": 15, "mean": {"HSE06": 4.6, "DD-PBE0": 4.2, "HISS": 3.0, "HSE06, relaxed": 4.6}, "standard_deviation": {"HSE06": 2.3, "DD-PBE0": 2.3, "HISS": 2.4, "HSE06, relaxed": 2.3}}, "the barrier of the lowest hop found at charge −1 (H moves among the metals), in eV": {"sites": 29, "mean": {"r²SCAN": 0.73, "HSE06": 0.76, "DD-PBE0": 0.78, "HISS": 0.84, "HSE06, relaxed": 0.77}, "standard_deviation": {"r²SCAN": 0.38, "HSE06": 0.39, "DD-PBE0": 0.4, "HISS": 0.43, "HSE06, relaxed": 0.39}, "least": {"r²SCAN": 0.18, "HSE06": 0.18, "DD-PBE0": 0.17, "HISS": 0.18, "HSE06, relaxed": 0.18}, "most": {"r²SCAN": 1.64, "HSE06": 1.72, "DD-PBE0": 1.75, "HISS": 1.9, "HSE06, relaxed": 1.72}, "HSE06's_mean_by_the_metals": {"GaZn": "0.56 at 6 sites", "InZn": "1.00 at 3 sites", "Zn2": "0.74 at 13 sites"}, "note": "In r²SCAN the defect would probably ionise first at 2 of them."}, "log10 of the rate per second of the lowest hop found at charge −1 (H moves among the metals), at 100 °C": {"sites": 29, "mean": {"r²SCAN": 3.4, "HSE06": 3.0, "DD-PBE0": 2.8, "HISS": 2.0, "HSE06, relaxed": 2.9}, "standard_deviation": {"r²SCAN": 5.0, "HSE06": 5.2, "DD-PBE0": 5.3, "HISS": 5.5, "HSE06, relaxed": 5.2}}, "log10 of the rate per second of the lowest hop found at charge −1 (H moves among the metals), at 250 °C": {"sites": 29, "mean": {"r²SCAN": 6.2, "HSE06": 5.8, "DD-PBE0": 5.7, "HISS": 5.1, "HSE06, relaxed": 5.8}, "standard_deviation": {"r²SCAN": 3.6, "HSE06": 3.7, "DD-PBE0": 3.7, "HISS": 3.9, "HSE06, relaxed": 3.7}}, "log10 of the rate per second of the lowest hop found at charge −1 (H moves among the metals), at 400 °C": {"sites": 29, "mean": {"r²SCAN": 7.7, "HSE06": 7.4, "DD-PBE0": 7.3, "HISS": 6.9, "HSE06, relaxed": 7.4}, "standard_deviation": {"r²SCAN": 2.8, "HSE06": 2.9, "DD-PBE0": 2.9, "HISS": 3.0, "HSE06, relaxed": 2.9}}}